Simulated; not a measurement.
{"formula": "KCu4AsS4", "space_group": "P2_1", "property": "point defect", "of": {"defect": "As vacancy"}, "method": {"name": "HSE06 supercell at one k-point, with the atoms held where r²SCAN left them after a search in PBEsol, and corrected for its size", "program": "VASP 6.6.1, with our DFT code for the band gap and the permittivities, and pydefect 0.10.1 for the correction"}, "notes": ["Charges from +1 to −3 were calculated, in a supercell of 80 atoms whose images lie 12.1 Å apart. There, at one mean-value k-point, away from Γ, VASP relaxed 32 defect structures with PBEsol, and then, with r²SCAN, the best at each charge that the defect held. A relaxation stops, often at its first step in the second functional, once it is predicted to gain under 4 meV more in the first or 8 meV in the second, and that gain is counted. One that runs out of steps may have up to 50 meV left. The size correction (after Kumagai and Oba) uses a static permittivity of 9.0 to 13.6 by axis.", "At a charge of −1 or above, the vacancy's holes can bond the anions around it in many ways. So further starting structures brought those anions together, or moved one towards the empty site. The most promising new structures, if any, were also relaxed in r²SCAN, and count where it finds them clearly lower. A still lower one isn't ruled out.", "The remaining notes are on the crystal's structure and ground state.", "r²SCAN puts Cu's and Ag's filled d levels too high, so such a compound's gap is typically 0.6 to 1.1 eV too narrow, and can close."], "caution": "Some of these results are doubtful; see the notes after them.", "structure": {"cell": {"a": 6.498, "b": 6.388, "c": 9.571, "beta": 102.97}, "sites": [["K", "2a", 0.1749, 0, 0.1363], ["Cu", "2a", 0.1347, 0.4907, 0.3889], ["Cu", "2a", 0.2065, 0.143, 0.5462], ["Cu", "2a", 0.4242, 0.1156, 0.8739], ["Cu", "2a", 0.48, 0.8543, 0.514], ["As", "2a", 0.3014, 0.6392, 0.7474], ["S", "2a", 0.0375, 0.4421, 0.6017], ["S", "2a", 0.1138, 0.9059, 0.8082], ["S", "2a", 0.3438, 0.4379, 0.9481], ["S", "2a", 0.4391, 0.622, 0.341]], "relaxed_in": "r²SCAN", "starting_structure": "a measured one from the Crystallography Open Database"}, "values": {"host_band_gap_eV": 2.25, "stable_charges": [1, -2, -3], "further_charges_may_be_stable": true, "transition_levels": [{"charges": "+1/-2", "above_valence_band_eV": 1.12, "below_conduction_band_eV": 1.12}, {"charges": "-2/-3", "above_valence_band_eV": 1.43, "below_conduction_band_eV": 0.82}]}, "ground_state": {"method": "r²SCAN", "program": "our DFT code", "energy_above_hull_meV_per_atom": 21, "magnetic_order": "none"}, "notes_on_the_results": {"notes": ["VASP then ran HSE06 on five of the defect's structures and on the perfect cell, with the atoms held. Those are the states that were stable in r²SCAN or might become so, and the hybrid hasn't tested any other charge. The valence-band top is the perfect cell's highest level, moved by r²SCAN's step from its k-point to the true top, and the gap of 2.2 eV is HSE06's by our DFT code.", "As the Fermi level rises through the gap, the defect's charge goes from +1 to −2, then −3. (+1/−2) lies 1.12 eV above the valence-band top and 1.12 eV below the conduction-band bottom. It takes more than one electron at once (negative U), and there the charge 0 lies 0.22 eV higher and −1 lies 0.33 eV higher. (−2/−3) lies 1.43 eV above the valence-band top and 0.82 eV below the conduction-band bottom.", "Counting from the valence-band top, the study from r²SCAN's energies, in the same gap, has (+1/−1) at 0.95 eV; (−1/−2) at 1.05 eV; (−2/−3) at 1.74 eV.", "At a charge of −3, one K atom nearby moves 2.5 Å towards the site, and then has 6 S at 3.05 to 3.47 Å and 5 Cu at 3.27 to 3.61 Å. At a charge of −2, with one unpaired electron and 56% of the atoms' spin on one S and two Cu, one K atom nearby moves 2.4 Å towards the site, and then has 6 S at 3.06 to 3.50 Å and 5 Cu at 3.18 to 3.58 Å. At a charge of +1, one S atom nearby moves 2.6 Å, into the empty site, and then has 2 S at 2.09 to 2.17 Å and 1 Cu at 2.49 Å.", "At a charge of +1, HSE06 leaves a force of 0.8 eV/Å, net of any in the perfect cell, on an atom, so that state might gain up to some tenths of an eV by relaxing.", "No charge more positive than +1 was calculated, though one was stable low in the gap for most such vacancies that we took further, so a level may be missing. At a charge of +1 it has in effect become S on As's site beside a vacancy of S. No barrier to that change was calculated, so a plain vacancy may persist, with other levels. Only the nearest neighbours are listed, so longer bonds may be left out.", "The study in r²SCAN has these doubts, which the hybrid hasn't tested. With the Fermi level at the conduction-band bottom, Cu on As's site and a distant vacancy of Cu together cost 1.3 eV less, so there this vacancy may turn into such a pair."], "on_the_method": {"known_error": "This sort of defect wasn't checked systematically, but donors' levels deeper than 0.1 eV were 0.3 eV from measured ones on average, and anion vacancies' 0.5 eV."}}, "run_times": {"this_property": ["Our DFT code, r²SCAN single point (20 atoms, 24 k-points): 24 s on 4 vCPUs (AMD EPYC).", "Our DFT code, HSE06 single point with band energies (20 atoms, 48 k-points, bands at 4 k-points): 4.7 min on 32 vCPUs (AMD EPYC).", "Our DFT code, r²SCAN single point with band energies (20 atoms, 48 k-points, bands at 4 k-points): 16 s on 4 vCPUs (AMD EPYC).", "Our DFT code, r²SCAN DFPT Γ-point phonons, permittivity and Born charges with their ground state (20 atoms, 60 k-points, further k-points of its own for the field's response): 3.3 min on 16 vCPUs (AMD EPYC).", "pydefect, finite-size charge corrections, 46 runs: 1 to 6 s each on 4 vCPUs (AMD EPYC), summing to 2.1 min.", "Its runs, timed or not, include those on the perfect crystal, and the semilocal search for the defect's structures."]}}